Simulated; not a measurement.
{"formula": "C2H6BF4N5", "space_group": "P-1", "property": "refractive index and optical absorption", "method": {"name": "r²SCAN+rVV10 by independent particles, moved to HSE06's gap, without excitons, local fields, phonons or spin–orbit coupling", "program": "dft", "known_error": "In our tests on three crystals of molecules or rare-gas atoms the refractive index was 6 to 9% too high, partly because their relaxed cells are denser than the measured ones."}, "notes": ["Local fields, which are strong in a molecule or a molecular ion, would lower the index most along its bonds, and can halve the birefringence.", "The onsets rest on HSE06's gap, which is too narrow in such crystals, and leave out excitons, which lower a real edge and so take back much of that error, or reverse it. In our two tests, that gap lay 0.3 and 0.4 eV above the measured edge of absorption.", "Coordinates of k are in the reciprocal axes of the conventional cell.", "The remaining notes are on the crystal's structure and ground state.", "In a crystal of molecules, the gap in r²SCAN+rVV10 was typically 35 to 45% narrower than by G₀W₀ in our tests."], "structure": {"cell": {"a": 5.122, "b": 7.388, "c": 8.864, "alpha": 104.73, "beta": 83.32, "gamma": 96.2}, "sites": [["C", "2i", 0.002, 0.3926, 0.1866], ["C", "2i", 0.2149, 0.5651, 0.382], ["H", "2i", 0.0781, 0.3232, 0.7139], ["H", "2i", 0.1894, 0.8014, 0.9737], ["H", "2i", 0.2026, 0.1572, 0.1831], ["H", "2i", 0.2463, 0.8422, 0.4914], ["H", "2i", 0.2943, 0.5777, 0.9334], ["H", "2i", 0.4373, 0.7005, 0.5546], ["B", "2i", 0.383, 0.131, 0.8102], ["N", "2i", 0.0264, 0.5662, 0.2837], ["N", "2i", 0.1546, 0.6621, 0.9288], ["N", "2i", 0.1731, 0.2945, 0.2263], ["N", "2i", 0.2788, 0.7127, 0.4986], ["N", "2i", 0.3086, 0.3995, 0.3501], ["F", "2i", 0.2355, 0.0459, 0.9205], ["F", "2i", 0.2382, 0.1076, 0.68], ["F", "2i", 0.3767, 0.9492, 0.2363], ["F", "2i", 0.4287, 0.3244, 0.8772]], "relaxed_in": "r²SCAN+rVV10", "starting_structure": "a calculated one from the Materials Project"}, "values": {"refractive_index_at_long_wavelengths": 1.56, "electronic_permittivity": 2.43, "refractive_index_at_589_nm": 1.58, "refractive_index_at_589_nm_by_polarisation": {"at 50° from c": 1.4, "at 29° from b": 1.63, "at 42° from c": 1.68}, "birefringence_at_long_wavelengths": 0.262, "birefringence_at_589_nm": 0.28, "abbe_number": 45, "onset_of_direct_absorption_at_1_per_μm_eV": 5.8, "onset_above_band_gap_eV": 0.09, "onset_of_direct_absorption_at_10_per_μm_eV": 5.87, "direct_absorption_at_589_nm_per_μm": 0, "efficiency_of_an_ideal_solar_cell_0.5_μm_thick_by_direct_absorption_percent": 0.0}, "ground_state": {"method": "r²SCAN+rVV10", "program": "dft", "energy_above_hull_meV_per_atom": 81, "magnetic_order": "none"}, "notes_on_the_results": {"notes": ["Every transition is moved up by 1.01 eV, which makes the least direct gap 5.80 eV, as in HSE06. The band gap in HSE06 is 5.70 eV, and without phonons nothing is absorbed between the two.", "The transition across r²SCAN+rVV10's least direct gap, at a point near k = (−0.31, 0.04, 0.15), is weak: its Kane energy 2|p|²/m is 0.07 eV, as a mean over polarisations. The first transition at that point whose mean Kane energy is 1 eV or more lies 0.23 eV higher. But absorption is strong just above that gap, so the transition across the least direct gap doesn't describe the edge.", "Some polarisation reaches 1 per μm at 5.80 eV, and at 6.07 eV all of them do, a spread of 0.27 eV. The first polarisation lies at 49° from b and the last at 50° from b, 90° apart.", "Up to 13 eV, the mean ε₂, smoothed by 0.1 eV, has peaks of 2.8 at 6.1 eV, 1.5 at 6.6 eV, 2.0 at 7.8 eV and 1.3 at 9.8 eV."]}, "run_times": {"this_property": ["HSE06 single point with band energies (36 atoms, 18 k-points, bands at 7 k-points): 14 s on 16 vCPUs (Intel Xeon 6975P-C).", "r²SCAN+rVV10 single point with independent-particle optics (36 atoms, 60 k-points, 30-point k-mesh for the optics, 152 bands, k·p interpolation between the k-points): 21 s on 16 vCPUs (AMD EPYC).", "r²SCAN+rVV10 single point with independent-particle optics (36 atoms, 60 k-points, 1 k-point for the optics, 57 empty bands): 24 s on 16 vCPUs (Intel Xeon).", "Together these used 16 vCPU-minutes."]}}